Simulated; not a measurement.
{"formula": "La3O3S", "space_group": "R-3", "property": "large polarons", "method": {"name": "r²SCAN, by Fröhlich's model and Feynman's solution of it, from the band masses, the Born charges and the vibrations at Γ", "program": "dft", "known_error": "In our tests on six simple semiconductors and halides, the electrons' coupling lay within 20% of the value that follows from measurements in five (listed by Devreese, arXiv:cond-mat/0004497) and was half of it in CuCl (whose measured phonon we took from memory), and holes, edges of d or f bands and compounds of Pb, Bi or Po weren't tested."}, "notes": ["Masses are in electron masses, at the polar phonons' energy from each band edge, and α is the Fröhlich coupling. The model leaves out short-range forces, which can trap a carrier whatever its α.", "Here k is in the reciprocal vectors of the cell that is given."], "caution": "Some of these results are doubtful; see the notes after them.", "structure": {"cell": {"a": 7.016, "c": 20.788}, "sites": [["La", "18f", 0.0003, 0.3334, 0.26], ["O", "18f", 0.0007, 0.6684, 0.6235], ["S", "6c", 0, 0, 0.1667]], "relaxed_in": "r²SCAN", "starting_structure": "a calculated one from the Alexandria database"}, "values": {"electron_frohlich_coupling": null, "electron_polaron_binding_meV": null, "electron_polaron_mass_m_e": null, "hole_frohlich_coupling": 2.49, "hole_polaron_binding_meV": 128, "hole_polaron_mass_m_e": null, "mean_longitudinal_polar_phonon_meV": 50}, "ground_state": {"method": "r²SCAN", "program": "dft", "energy_above_hull_meV_per_atom": 20, "magnetic_order": "none"}, "notes_on_the_results": {"notes": ["ε∞ is 7.59 and ε₀ is 18.9, and 1/ε∞ − 1/ε₀, as a mean over directions, is 0.0789. The longitudinal polar modes that screen most lie between 37 and 60 meV.", "Electrons, at the zone-boundary point k = (0, 0, 1.5): the conductivity mass is 0.97, and α uses ⟨√m⟩² = 0.85. Summed over the polar modes, α is 1.21, and with a mean phonon of 50 meV the length √(ħ/2mω) is 9.5 Å. The polaron is bound by 61.2 meV, and its mass is 1.2. None of these numbers for the electrons counts as a value, since in r²SCAN another valley at a point near k = (0, 0, 0.57), or a flat stretch of the band, lies within 0.05 eV of their edge, and the model leaves that out.", "Holes, at a point near k = (0.33, −0.03, 1.44): the conductivity mass is 3.6, and α uses ⟨√m⟩² = 3.6. Summed over the polar modes, α is 2.49, and with a mean phonon of 50 meV the length √(ħ/2mω) is 4.6 Å. The polaron is bound by 128 meV, and its mass is 6.8. With the band's anisotropy, the coupling adds to the polaron's mass, to first order, as α = 3.11 would in a round band. By direction and band, the masses run from about 1.9 to 14 or more, so one mass stands for them only roughly. So heavy a carrier, with so short a length, may really be a small polaron, which this model doesn't describe. The band is no ellipsoid, and by a rough estimate its warping could change the polaron's mass by over a fifth. So the polaron's mass counts as no value.", "Each band within 0.12 eV of an edge is calculated out to 0.4 Å⁻¹ from it, and interpolated smoothly between the calculated directions. The conductivity mass is from the carriers' mean squared speed in those bands, by Boltzmann's weights. Their kT is set to two fifths of the phonons' energy, so that a parabolic band's current would be carried at that energy.", "For the coupling and the range of masses, a band is taken as a parabola in each direction, which understates α and the polaron's mass where it flattens further out. Where it doesn't reach the phonons' energy, the parabola is fitted where it comes nearest to that, and is rough. In the coupling, a split-off band counts by its Boltzmann factor at 300 K, or is left out if it's over 0.04 eV away and flat in some direction. A polaron's mass is the conductivity mass times the factor that Feynman's whole solution gives for the ellipsoid that best fits its band.", "With so narrow a calculated gap, ε∞ and a light band's mass can be far off, and the polarons' values with them.", "The remaining notes are on the crystal's structure and ground state.", "In r²SCAN, a gap as narrow as this crystal's is often half the real one, or less."]}, "run_times": {"this_property": ["r²SCAN DFPT Γ-point phonons, permittivity and Born charges with their ground state (14 atoms, 162 k-points, further k-points of its own for the field's response): 74 s on 16 vCPUs (AMD EPYC).", "r²SCAN single point with band energies, 2 runs (14 atoms, 98 k-points): 14 s (bands at 77 k-points) and 33 s (bands at 393 k-points) on 16 vCPUs (AMD EPYC).", "r²SCAN single point with band energies, 4 runs (14 atoms, 98 k-points): from 10 s (bands at 1 k-point) to 20 s (bands at 19 k-points) on 4 vCPUs (AMD EPYC), summing to 67 s.", "Together these used 37 vCPU-minutes."]}}